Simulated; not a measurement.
{"subject": "A step of wet etching: the Si–O bond of Si(OH)₃–OB(OH)₂, attacked in water by H₂PO₄⁻, with 3 further water molecules", "context": "The cluster is a free molecule that stands for one site of borosilicate glass, with no lattice to hold it. The etchant is met in hot phosphoric acid. Clusters and etchants are crossed systematically, so this needn't be a workable etch, and one step's rate isn't a film's etch rate.", "cluster_smiles": "OB(O)[O:2][Si:1](O)(O)O", "etchant_smiles": "[O-:3]P(O)(O)=O", "numbered_atoms": "1 is the centre, 2 leaves it, and 3 or an atom like it attacks. Protons on N, O, S and halogens are free to move, so the names are of the starting forms.", "total_charge": -1, "method": {"search": "A learned potential (OrbMol-v2), with a correction for the solvent that we fitted to DFT, searched at random for the complexes, intermediates and saddles, with protons passing directly or by way of the other molecules. It kept only paths on which the named etchant breaks the named bond, though a water may bind the centre too, and which leave the cluster's other bonds whole. So an attack by another of the molecules, on another bond or on a capping group may be faster. Most of that search ran on a quicker network that we taught to copy the potential, which then refined the lowest. All structures are closed shells, so no path by way of radicals, or of the solid's own electrons and holes, was searched.", "structures_and_vibrations": "B3LYP-D4 in PySCF, in a C-PCM continuum of water with SMD's radii (but at least 2 Å for metals), then converged the lowest candidates, followed each saddle downhill to both its ends by relaxations in short steps, and gave the vibrations, by differences of its forces. Its basis is def2-SVP on H to F, and def2-TZVP on heavier atoms without the main groups' f functions, with diffuse functions on N, chalcogens and halogens. Every structure, vibration and energy here is from DFT or beyond. ", "energies": "Final energies are single points by PySCF, in the def2-TZVPD basis with density fitting, in SMD's continuum of water at 25 °C, with SMD18's radii for Br and I and at least 2 Å for each metal. Elements past Kr have def2's scalar-relativistic core potentials, and there is no other relativity, no spin–orbit coupling and no counterpoise correction. The second continuum is C-PCM, with 1.2 times the van der Waals radii (1.32 Å for H, and at least 2.4 Å for metals) and no surface tensions. The values in a vacuum are on the same structures. There most ions with two or more negative charges don't bind their last electrons, which only the basis holds in. CCSD(T) is a composite estimate of its basis limit in a vacuum, with ωB97M-V's solvation energy added: Hartree–Fock in quadruple zeta, MP2's correlation extrapolated from triple and quadruple zeta (both by PySCF), and Psi4's DLPNO-CCSD(T) less its local MP2 in triple zeta, with its normal cut-offs, but for a tight one on pairs and looser ones on triples. The bases are jun-cc-pV(n+d)Z for H, B to F and Al to Cl, cc-pwCVnZ for the d block, and aug-cc-pwCVnZ less its highest diffuse shell for the heavier p block, with core potentials from Cu on. The d block's outer cores and the heavier p block's d shells are correlated, and other cores are frozen. On 14 small reactions of ours, the local approximation was 0.014 eV (0.6% of their mean size) from canonical CCSD(T) on average, and at most 0.04 eV (3%), and bound every complex a little too weakly.", "charges_and_bond_orders": "Charges, Wiberg's bond orders (both in intrinsic atomic orbitals) and frontier levels are ωB97M-V's in SMD. Atoms are numbered by their lines in that point's own structure, and angles are in degrees.", "free_energies": "A free energy adds to each method's energy the zero-point and thermal terms of a rigid rotor and harmonic oscillator, with Grimme's free-rotor entropy for soft modes, at 1 mol/L. Each state is the lowest arrangement that was found for it, with no symmetry number or entropy of conformers, so values are for one bond. Changes of conformer and of hydrogen bonds, the moves of protons away from an intermediate's centre or within the reactants' and products' complexes, and a metal's uptake of water are all taken to be fast.", "barriers_and_rates": "The barrier is the largest rise in free energy along the path, from the separate reactants, their complex, or any intermediate that is reached before that rise's top. B3LYP-D4, with estimated thermal terms, judges which minima off the path are so reached. But where such a minimum seemed deep enough to raise the barrier, and its way in lay within about 30 kJ/mol of that top, ωB97M-V at 25 °C settles it for all methods. Every method's barrier is along the path that is lowest by ωB97M-V, which needn't be its own lowest. Rates are Eyring's, with no tunnelling or recrossing. The continuum is that of pure water at 25 °C at every temperature, which is a rough stand-in for a hot or concentrated bath, and its own entropy is counted in the energy. Bringing molecules together costs a gas's entropy here, so a barrier from the separate reactants probably grows too fast with temperature, by roughly 15 kJ/mol in 100 K, and these rates give no reliable activation energy."}, "known_errors": "These calculations missed their check against measurements, in every method. On 31 measured rates of molecules in water, ωB97M-V's barriers are 13 kJ/mol (17%) off on average, which is over a hundredfold in rate. It orders 49 of 53 clearly different pairs of molecules' rates rightly, but its differences are about as far off as the measured ones are large. Against 19 etch rates of Si, Ge and their compounds, each taken as one site's barrier, it's 27 kJ/mol (30%) off, and orders only 16 of 21 clear pairs rightly, so it doesn't predict selectivities. Its 22 activation energies are 30 kJ/mol (51%) too low on average. No molecule tested an oxidation, fluoride's attack on Si, or any bond of Si or Ge but Si–O, and nothing tested HfO₂, ZrO₂, a low-k film or any III–V compound but AlN. For Si–O bonds, ωB97M-V's barriers are 13 kJ/mol (19%) too high on average for four methylsiloxanes with H₃O⁺ and OH⁻, but 30 (30%) too low against six etch rates of silica. In our own tests, three new searches in place of the one, with an earlier and less thorough way of following them up, moved 102 barriers by 4 kJ/mol (6%) on average, 13 of them by over 10, and by at most 26. Converging and vibrating the structures again in a triple-zeta basis on every atom moved 21 smaller cases' barriers by 1.2 kJ/mol (1.4%) on average, and by at most 4. The forces leave out the grid's response. Adding it, on a finer grid, moved 34 structures' free energies by 0.3 kJ/mol on average (0.4% of a typical barrier), and by at most 3.", "separate_reactants": {"about": "The zero of every level is the cluster alone at 1 mol/L, and the etchant together with its waters at 1 mol/L, each in the continuum.", "cluster": {"centre": "Si5", "centre's_charge": 1.98, "centre's_neighbours": [{"atoms": "Si5–O4", "group": "O(B), which leaves", "length_ang": 1.634, "bond_order": 0.67, "charge": -0.89, "hydrogen_bonds_accepted": 0}, {"atoms": "Si5–O6", "group": "OH", "length_ang": 1.635, "bond_order": 0.75, "charge": -0.91, "hydrogen_bonds_accepted": 0, "angle_from_the_leaving_atom": 105}, {"atoms": "Si5–O7", "group": "OH", "length_ang": 1.631, "bond_order": 0.76, "charge": -0.91, "hydrogen_bonds_accepted": 0, "angle_from_the_leaving_atom": 113}, {"atoms": "Si5–O8", "group": "OH", "length_ang": 1.629, "bond_order": 0.76, "charge": -0.91, "hydrogen_bonds_accepted": 0, "angle_from_the_leaving_atom": 109}], "highest_filled_eV": -11.565, "lowest_empty_eV": 0.49}, "etchant_with_its_waters": {"molecules": "H₂PO₄⁻ + 3 H₂O", "highest_filled_eV": -10.132}}, "mechanism": "associative: the centre takes a new group, and the bond breaks afterwards", "lowest_path_found": [{"point": "the reactants' complex", "molecules": "BSiH₅O₆ + H₂PO₄⁻ + 3 H₂O", "free_energy_at_25_C_kJ_per_mol": {"ωB97M-V": 2.1, "PBE0-D3(BJ)": -6.9, "r²SCAN-D4": -8.8, "LC-ωPBE-D3(BJ)": 1.7, "ωB97M-V in C-PCM": -4.4}, "energy_without_thermal_terms_by_ωB97M-V_kJ_per_mol": -65.4, "centre": "Si5", "centre's_charge": 1.96, "centre's_neighbours": [{"atoms": "Si5–O4", "group": "O(B), which leaves", "length_ang": 1.63, "bond_order": 0.68, "charge": -0.86, "hydrogen_bonds_accepted": 0}, {"atoms": "Si5–O6", "group": "OH", "length_ang": 1.629, "bond_order": 0.77, "charge": -0.91, "hydrogen_bonds_accepted": 0, "angle_from_the_leaving_atom": 104}, {"atoms": "Si5–O7", "group": "OH", "length_ang": 1.638, "bond_order": 0.74, "charge": -0.92, "hydrogen_bonds_accepted": 1, "angle_from_the_leaving_atom": 110}, {"atoms": "Si5–O8", "group": "OH", "length_ang": 1.632, "bond_order": 0.76, "charge": -0.93, "hydrogen_bonds_accepted": 0, "angle_from_the_leaving_atom": 111}]}, {"point": "saddle 1", "what": "Between the two ends of its descents, Si5–O12 forms.", "unstable_mode_per_cm": "124i", "that_mode_mostly_changes": ["Si5–O12"], "free_energy_at_25_C_kJ_per_mol": {"ωB97M-V": 24.2, "PBE0-D3(BJ)": 23.6, "r²SCAN-D4": 19.7, "LC-ωPBE-D3(BJ)": 25.1, "ωB97M-V in C-PCM": 14.0}, "energy_without_thermal_terms_by_ωB97M-V_kJ_per_mol": -39.6, "centre": "Si5", "centre's_charge": 1.9, "centre's_neighbours": [{"atoms": "Si5–O4", "group": "O(B), which leaves", "length_ang": 1.689, "bond_order": 0.6, "charge": -0.88, "hydrogen_bonds_accepted": 0}, {"atoms": "Si5–O6", "group": "OH", "length_ang": 1.667, "bond_order": 0.69, "charge": -0.87, "hydrogen_bonds_accepted": 1, "angle_from_the_leaving_atom": 98}, {"atoms": "Si5–O7", "group": "OH", "length_ang": 1.645, "bond_order": 0.74, "charge": -0.91, "hydrogen_bonds_accepted": 1, "angle_from_the_leaving_atom": 98}, {"atoms": "Si5–O8", "group": "OH", "length_ang": 1.65, "bond_order": 0.74, "charge": -0.91, "hydrogen_bonds_accepted": 0, "angle_from_the_leaving_atom": 97}, {"atoms": "Si5–O12", "group": "O(P)", "length_ang": 2.231, "bond_order": 0.24, "charge": -1.0, "hydrogen_bonds_accepted": 1, "angle_from_the_leaving_atom": 175}]}, {"point": "intermediate 1", "what": "an adduct", "molecules": "BSiH₇PO₁₀⁻ + 3 H₂O", "free_energy_at_25_C_kJ_per_mol": {"ωB97M-V": 21.5, "PBE0-D3(BJ)": 20.0, "r²SCAN-D4": 16.4, "LC-ωPBE-D3(BJ)": 19.8, "ωB97M-V in C-PCM": 12.8}, "energy_without_thermal_terms_by_ωB97M-V_kJ_per_mol": -44.5, "centre": "Si5", "centre's_charge": 1.88, "centre's_neighbours": [{"atoms": "Si5–O4", "group": "O(B), which leaves", "length_ang": 1.737, "bond_order": 0.55, "charge": -0.89, "hydrogen_bonds_accepted": 0}, {"atoms": "Si5–O6", "group": "OH", "length_ang": 1.686, "bond_order": 0.67, "charge": -0.88, "hydrogen_bonds_accepted": 1, "angle_from_the_leaving_atom": 92}, {"atoms": "Si5–O7", "group": "OH", "length_ang": 1.671, "bond_order": 0.71, "charge": -0.92, "hydrogen_bonds_accepted": 0, "angle_from_the_leaving_atom": 91}, {"atoms": "Si5–O8", "group": "OH", "length_ang": 1.667, "bond_order": 0.71, "charge": -0.9, "hydrogen_bonds_accepted": 1, "angle_from_the_leaving_atom": 94}, {"atoms": "Si5–O12", "group": "O(P)", "length_ang": 1.909, "bond_order": 0.41, "charge": -0.98, "hydrogen_bonds_accepted": 1, "angle_from_the_leaving_atom": 175}]}, {"point": "saddle 2", "what": "Between the two ends of its descents, Si5–O4 breaks and H23 moves from O12 to O4.", "unstable_mode_per_cm": "697i", "that_mode_mostly_changes": ["O12–H23", "O4–H23"], "free_energy_at_25_C_kJ_per_mol": {"ωB97M-V": 52.8, "PBE0-D3(BJ)": 45.9, "r²SCAN-D4": 41.8, "LC-ωPBE-D3(BJ)": 49.4, "ωB97M-V in C-PCM": 43.9}, "energy_without_thermal_terms_by_ωB97M-V_kJ_per_mol": -13.0, "centre": "Si5", "centre's_charge": 1.89, "centre's_neighbours": [{"atoms": "Si5–O4", "group": "O(B), which leaves", "length_ang": 1.884, "bond_order": 0.4, "charge": -0.78, "hydrogen_bonds_accepted": 1}, {"atoms": "Si5–O6", "group": "OH", "length_ang": 1.719, "bond_order": 0.64, "charge": -0.95, "hydrogen_bonds_accepted": 0, "angle_from_the_leaving_atom": 176}, {"atoms": "Si5–O7", "group": "OH", "length_ang": 1.677, "bond_order": 0.69, "charge": -0.89, "hydrogen_bonds_accepted": 1, "angle_from_the_leaving_atom": 85}, {"atoms": "Si5–O8", "group": "OH", "length_ang": 1.683, "bond_order": 0.67, "charge": -0.88, "hydrogen_bonds_accepted": 1, "angle_from_the_leaving_atom": 86}, {"atoms": "Si5–O13", "group": "O(P)", "length_ang": 1.697, "bond_order": 0.62, "charge": -0.99, "hydrogen_bonds_accepted": 0, "angle_from_the_leaving_atom": 87}], "other_changing_bonds": [{"atoms": "O4–H23", "length_ang": 1.203, "bond_order": 0.4}, {"atoms": "O12–H23", "length_ang": 1.2, "bond_order": 0.42}]}, {"point": "the products' complex", "molecules": "SiH₄PO₇⁻ + BH₃O₃ + 3 H₂O", "free_energy_at_25_C_kJ_per_mol": {"ωB97M-V": 3.4, "PBE0-D3(BJ)": -2.1, "r²SCAN-D4": -4.1, "LC-ωPBE-D3(BJ)": 4.6, "ωB97M-V in C-PCM": 0.5}, "energy_without_thermal_terms_by_ωB97M-V_kJ_per_mol": -65.9, "centre": "Si5", "centre's_charge": 1.95, "centre's_neighbours": [{"atoms": "Si5–O4", "group": "OH(B), which leaves", "length_ang": 3.37, "bond_order": 0, "charge": -0.74, "hydrogen_bonds_accepted": 1}, {"atoms": "Si5–O6", "group": "OH", "length_ang": 1.627, "bond_order": 0.77, "charge": -0.93, "hydrogen_bonds_accepted": 0}, {"atoms": "Si5–O7", "group": "OH", "length_ang": 1.632, "bond_order": 0.76, "charge": -0.91, "hydrogen_bonds_accepted": 0}, {"atoms": "Si5–O8", "group": "OH", "length_ang": 1.634, "bond_order": 0.75, "charge": -0.91, "hydrogen_bonds_accepted": 1}, {"atoms": "Si5–O13", "group": "O(P)", "length_ang": 1.641, "bond_order": 0.69, "charge": -0.99, "hydrogen_bonds_accepted": 0}]}], "barrier": {"at_25_C_kJ_per_mol": {"ωB97M-V": 52.8, "PBE0-D3(BJ)": 52.9, "LC-ωPBE-D3(BJ)": 49.4}, "range_over_the_methods_kJ_per_mol": 4.6, "that_range_as_percent_of_ωB97M-V's_barrier": 9, "by_ωB97M-V_it_runs": "from the separate reactants to saddle 2", "its_parts_by_ωB97M-V_kJ_per_mol": {"energy_in_a_vacuum": -140.8, "the_continuum": 127.8, "zero_point_energy": 5.6, "thermal_enthalpy": -4.5, "minus_T_times_entropy": 64.6}, "the_same_rise_by_the_structures'_B3LYP-D4_kJ_per_mol": 49.0}, "rates": [{"celsius": 25, "barrier_by_ωB97M-V_kJ_per_mol": 52.8, "log10_of_the_rate_per_second_with_1_mol_per_L_of_etchant": {"ωB97M-V": 3.5, "PBE0-D3(BJ)": 3.5, "r²SCAN-D4": 3.9, "LC-ωPBE-D3(BJ)": 4.1, "ωB97M-V in C-PCM": 4.3}, "log10_of_the_dilute_rate_constant_from_the_separate_reactants_by_ωB97M-V_L_per_mol_s": 3.5}, {"celsius": 80, "barrier_by_ωB97M-V_kJ_per_mol": 64.8, "log10_of_the_rate_per_second_with_1_mol_per_L_of_etchant": {"ωB97M-V": 3.3, "PBE0-D3(BJ)": 4.3, "r²SCAN-D4": 4.9, "LC-ωPBE-D3(BJ)": 3.8, "ωB97M-V in C-PCM": 4.6}}, {"celsius": 160, "barrier_by_ωB97M-V_kJ_per_mol": 82.3, "log10_of_the_rate_per_second_with_1_mol_per_L_of_etchant": {"ωB97M-V": 3.0, "PBE0-D3(BJ)": 3.9, "r²SCAN-D4": 4.4, "LC-ωPBE-D3(BJ)": 3.4, "ωB97M-V in C-PCM": 4.1}}], "net_reaction": {"about": "That bond's reaction with the neutral reagent, between separate molecules in the continuum with no explicit water, each at 1 mol/L but for water, which is pure. Against eight measured equilibria, ωB97M-V's net reactions are 28 kJ/mol (109%) too favourable for the four in which HF replaces a borate's OH, and 6 (47%) off on average for the rest.", "smiles": "O=P(O)(O)O + OB(O)O[Si](O)(O)O >> O=P(O)(O)O[Si](O)(O)O + OB(O)O", "free_energy_at_25_C_kJ_per_mol": {"ωB97M-V": -3.1, "PBE0-D3(BJ)": -4.5, "r²SCAN-D4": -2.9, "LC-ωPBE-D3(BJ)": -5.1, "CCSD(T)": -3.8, "ωB97M-V in C-PCM": -3.9}, "energy_without_thermal_terms_by_ωB97M-V_kJ_per_mol": -7.0}, "other_saddles_or_held_points": {"about": "These are the structures' own B3LYP-D4 energies, with no thermal terms, above the reactants' complex. None is on the paths above.", "list": [{"between": ["the products' complex", "an adduct"], "is_a_saddle": true, "energy_kJ_per_mol": 62.4, "changing_bonds_ang": ["O–Si 2.27"]}, {"between": ["intermediate 1", "an adduct"], "is_a_saddle": true, "energy_kJ_per_mol": 67.1, "changing_bonds_ang": ["O–H 1.26", "O–H 1.47", "O–H 1.05", "O–H 1.16"]}, {"between": ["the products' complex", "an adduct"], "is_a_saddle": true, "energy_kJ_per_mol": 76.7, "changing_bonds_ang": ["O–H 1.57", "O–H 1.56", "O–H 1.02", "O–H 1.21", "O–H 1.02", "O–H 1.21"]}]}, "starts_in_the_search": 8222, "series": ["Si(OH)₃ bound to a glass's dopant through O, in which what changes is the group that leaves", "Si(OH)₃–OB(OH)₂ with each etchant"], "structures_ang": {"the separate cluster": ["O 2.422 1.452 0.560", "B 1.533 0.458 0.258", "O 1.956 -0.838 0.142", "O 0.203 0.745 0.060", "Si -1.135 -0.137 -0.262", "O -1.400 -1.011 1.094", "O -0.992 -1.056 -1.603", "O -2.360 0.864 -0.652", "H 2.009 2.328 0.617", "H 2.907 -0.954 0.293", "H -2.158 -1.614 1.121", "H -0.351 -1.783 -1.606", "H -2.633 1.546 -0.021"], "the reactants' complex": ["O 0.825 1.953 -0.773", "B 0.562 2.655 0.369", "O 0.423 4.019 0.308", "O 0.409 2.088 1.610", "Si 0.208 0.663 2.375", "O 0.213 1.049 3.957", "O 1.451 -0.349 2.036", "O -1.226 -0.016 1.992", "O 1.274 -0.687 -0.562", "P 0.189 -1.614 -1.086", "O 0.257 -3.017 -0.355", "O -1.233 -1.035 -0.593", "O 0.173 -1.853 -2.565", "O 0.864 -3.063 2.207", "O -1.106 -0.148 -4.224", "O -1.743 1.180 -1.918", "H 0.998 0.977 -0.678", "H 0.558 4.371 -0.585", "H 0.049 0.356 4.614", "H 1.528 -0.539 1.053", "H -1.304 -0.435 1.104", "H -0.445 0.285 -4.785", "H -1.494 -0.186 -1.082", "H 1.105 -2.120 2.352", "H 0.465 -3.013 0.632", "H -0.593 -0.793 -3.668", "H 0.078 -3.210 2.755", "H -1.559 0.833 -2.827", "H -0.925 1.650 -1.665"], "saddle 1": ["O -3.725 2.227 1.290", "B -2.731 2.334 2.235", "O -2.998 2.974 3.427", "O -1.475 1.836 2.059", "Si -0.676 1.015 0.818", "O -0.223 -0.333 1.687", "O -1.943 0.866 -0.222", "O 0.478 2.162 0.543", "O 1.117 -0.433 -3.192", "P 0.122 -0.773 -2.009", "O -1.276 -0.455 -2.455", "O 0.529 -0.046 -0.731", "O 0.348 -2.331 -1.779", "O 0.080 -2.875 0.767", "O 3.007 -0.702 0.150", "O 3.615 -0.905 -2.505", "H -3.374 1.738 0.515", "H -3.908 3.300 3.483", "H -0.540 -0.316 2.603", "H -1.814 0.411 -1.095", "H 1.097 1.906 -0.157", "H 2.090 -0.600 -2.978", "H 0.224 -2.606 -0.813", "H -0.054 -1.962 1.126", "H -0.734 -3.357 0.978", "H 2.949 -1.562 0.594", "H 2.071 -0.471 -0.080", "H 4.222 -0.188 -2.742", "H 3.521 -0.854 -1.519"], "intermediate 1": ["O -3.181 2.725 3.339", "B -2.831 2.121 2.143", "O -3.781 2.188 1.147", "O -1.632 1.507 1.998", "Si -0.763 0.783 0.679", "O -0.329 -0.552 1.611", "O 0.272 2.092 0.587", "O -2.108 0.698 -0.302", "O 1.138 -0.143 -3.072", "P 0.107 -0.719 -2.033", "O -1.280 -0.546 -2.563", "O 0.317 -0.034 -0.666", "O 0.540 -2.228 -1.854", "O 0.167 -2.999 0.594", "O 2.911 -0.485 0.278", "O 3.627 -0.360 -2.341", "H -2.477 2.651 4.000", "H -3.433 1.691 0.374", "H -0.710 -0.522 2.501", "H 0.945 2.000 -0.103", "H -1.992 0.295 -1.193", "H 2.119 -0.249 -2.823", "H 0.378 -2.590 -0.916", "H -0.040 -2.122 1.016", "H -0.634 -3.534 0.705", "H 3.184 0.282 0.804", "H 1.968 -0.317 0.055", "H 4.017 -1.207 -2.607", "H 3.500 -0.426 -1.358"], "saddle 2": ["O 0.806 2.477 1.198", "B 0.899 1.201 1.672", "O 1.829 0.948 2.646", "O 0.078 0.188 1.204", "Si 0.344 -1.677 1.210", "O 0.542 -3.381 1.315", "O 0.638 -1.494 2.851", "O 1.582 -1.395 0.105", "O -3.640 -1.485 -0.102", "P -2.258 -0.998 -0.326", "O -1.859 -1.208 -1.839", "O -1.995 0.484 0.059", "O -1.200 -1.817 0.521", "O 0.864 2.101 -2.789", "O -0.966 2.806 -0.881", "O 0.593 -0.590 -2.367", "H 0.158 2.612 0.467", "H 1.695 0.040 2.990", "H 0.196 -3.877 0.561", "H 0.853 -2.330 3.293", "H 2.081 -2.199 -0.102", "H -0.903 -0.929 -2.079", "H -0.948 0.476 0.645", "H 1.724 2.424 -2.481", "H 0.212 2.447 -2.133", "H -1.534 2.021 -0.703", "H -1.556 3.574 -0.909", "H 1.039 -0.800 -1.514", "H 0.726 0.380 -2.510"], "the products' complex": ["O 2.355 0.540 2.364", "B 1.653 1.144 1.331", "O 2.330 1.554 0.225", "O 0.302 1.257 1.536", "Si -1.401 -1.530 0.708", "O -1.154 -0.931 2.201", "O -2.154 -2.951 0.985", "O -0.010 -1.670 -0.138", "O -3.911 1.289 -0.911", "P -2.501 0.812 -0.971", "O -2.171 0.414 -2.479", "O -1.421 1.728 -0.435", "O -2.404 -0.593 -0.191", "O 0.777 2.270 -1.827", "O 2.117 -2.196 1.387", "O 0.351 -0.403 -2.597", "H 3.313 0.575 2.226", "H 1.774 1.911 -0.516", "H -0.605 -0.111 2.204", "H -2.436 -3.492 0.232", "H 0.807 -1.911 0.385", "H -1.229 0.079 -2.604", "H -0.266 1.519 0.762", "H 0.805 3.125 -2.281", "H -0.117 2.196 -1.396", "H 2.216 -1.371 1.904", "H 1.911 -2.881 2.042", "H 0.348 -0.857 -1.724", "H 0.720 0.488 -2.422"]}, "run_times": ["search by a learned potential (OrbMol-v2) plus a model of solvation (29 atoms): 991 s on 32 vCPUs (AMD EPYC).", "convergence of saddles, with the descents to their ends, by B3LYP-D4 in C-PCM water, in PySCF, 7 runs (29 atoms): 648 to 1,790 s each on 16 vCPUs (AMD EPYC, Intel Xeon).", "relaxation of the lowest candidates by B3LYP-D4 in C-PCM water, in PySCF, 3 runs (29 atoms): 465 to 524 s each on 16 vCPUs (AMD EPYC).", "vibrations by B3LYP-D4 in C-PCM water, in PySCF, 5 runs (29 atoms): 783 to 1,466 s each on 32 vCPUs (AMD EPYC, Intel Xeon).", "def2-TZVPD single points in PySCF, in four functionals in SMD water, and in ωB97M-V also in C-PCM and a vacuum, 9 runs (29 atoms): 799 to 1,998 s each on 8 vCPUs (AMD EPYC, Intel Xeon).", "search by a learned potential (OrbMol-v2) plus a model of solvation, 3 runs (13 to 16 atoms): 172 to 438 s each on 16 vCPUs (AMD EPYC).", "relaxation of the lowest candidates by B3LYP-D4 in C-PCM water, in PySCF, 4 runs (7 to 16 atoms): 29 to 233 s each on 4 vCPUs (AMD EPYC).", "vibrations by B3LYP-D4 in C-PCM water, in PySCF, 3 runs (13 to 16 atoms): 165 to 207 s each on 16 vCPUs (AMD EPYC).", "search by a learned potential (OrbMol-v2) plus a model of solvation, 2 runs (7 to 8 atoms): 161 to 184 s each on 4 vCPUs (AMD EPYC).", "vibrations by B3LYP-D4 in C-PCM water, in PySCF, 2 runs (7 to 8 atoms): 50 to 79 s each on 4 vCPUs (AMD EPYC).", "relaxation of the lowest candidates by B3LYP-D4 in C-PCM water, in PySCF (14 atoms): 173 s on 8 vCPUs (Intel Xeon).", "def2-TZVPD single points in PySCF, in four functionals in SMD water, and in ωB97M-V also in C-PCM and a vacuum, 5 runs (7 to 16 atoms): 52 to 262 s each on 4 vCPUs (AMD EPYC)."]}